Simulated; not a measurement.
{"formula": "Hf3Ni12Sn", "space_group": "P4/mmm", "property": "Bader charges", "method": {"name": "r²SCAN, with Bader's analysis of the density", "program": "our DFT code", "known_error": "In our tests on over 100 crystals, our DFT code's and VASP's mean charges of an element differed by 0.01 e in the median, and by about 0.3 e at most, in perchlorates, where our DFT code's match a calculation with all the electrons."}, "notes": ["Sites are numbered by element in the order of the structure's list, and are given only where an element's atoms differ by 0.05 e or more.", "A Bader charge is not an oxidation state: in a salt it's usually smaller, and in an alloy it also counts how the atoms share the space.", "Our own script averages the atoms' charges, and gives any maximum of the density on a bond between two like atoms of a non-metal or metalloid to those atoms.", "Electrons between the atoms, as in an electride, count as an atom's unless the density has a maximum there.", "The values leave out spin–orbit coupling."], "values": {"mean_charges_e": {"Hf": 1.6, "Ni": -0.45, "Sn": 0.55}, "charges_of_unlike_sites_e": {"Ni1": -0.53, "Ni2": -0.21, "Ni3": -0.51, "Ni4": -0.53, "Ni5": -0.37}, "mean_basin_volumes_Å3": {"Hf": 11.9, "Ni": 12.5, "Sn": 14.9}}, "structure": {"cell": {"a": 3.693, "c": 14.744}, "sites": [["Hf", "1a", 0, 0, 0], ["Hf", "2g", 0, 0, 0.2508], ["Ni", "1c", 0.5, 0.5, 0], ["Ni", "1d", 0.5, 0.5, 0.5], ["Ni", "2h", 0.5, 0.5, 0.2507], ["Ni", "4i", 0, 0.5, 0.1249], ["Ni", "4i", 0, 0.5, 0.3746], ["Sn", "1b", 0, 0, 0.5]], "relaxed_in": "r²SCAN", "starting_structure": "a calculated one from the Alexandria database"}, "ground_state": {"method": "r²SCAN", "program": "our DFT code", "energy_above_hull_meV_per_atom": 12, "magnetic_order": "none"}, "run_times": {"this_property": ["Our DFT code, r²SCAN single point with Bader charges (16 atoms, 1,014 k-points): 26 s on 16 vCPUs (AMD EPYC)."]}}